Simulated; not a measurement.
{"formula": "Ce3PrNd2N6", "space_group": "C2/m", "property": "Bader charges", "method": {"name": "r²SCAN, with Bader's analysis of the density", "program": "our DFT code", "known_error": "In our tests on ten compounds of lanthanides with 4f in the core, our DFT code's charge on the lanthanide was 0.03 to 0.08 e higher than VASP's, and no other element's differed by more."}, "notes": ["A Bader charge is not an oxidation state: in a salt it's usually smaller, and in an alloy it also counts how the atoms share the space.", "Our own script averages the atoms' charges, and gives any maximum of the density on a bond between two like atoms of a non-metal or metalloid to those atoms.", "Electrons between the atoms, as in an electride, count as an atom's unless the density has a maximum there.", "The remaining notes are on the crystal's structure and ground state.", "Pr and Nd are calculated as trivalent, with their 4f electrons held in the core, so those moments and levels are left out. Their PAW files are pslibrary's, regenerated with an added f projector that was set by agreement with VASP.", "r²SCAN leaves the 4f electron of trivalent Ce at the Fermi level, which can make an insulator a metal. A partly filled 4f shell has several states in r²SCAN, and a calculation can end in one that is up to 0.1 eV per atom above the lowest.", "r²SCAN can give a metal moments that are too large, or that the real one lacks, and can choose the wrong order."], "values": {"mean_charges_e": {"Ce": 1.84, "Pr": 1.73, "Nd": 1.74, "N": -1.79}, "mean_basin_volumes_Å3": {"Ce": 17.8, "Pr": 18.7, "Nd": 18.1, "N": 15.4}}, "structure": {"cell": {"a": 6.259, "b": 10.84, "c": 6.266, "beta": 109.43}, "sites": [["Ce", "2a", 0, 0, 0], ["Ce", "4g", 0, 0.3331, 0], ["Pr", "2d", 0, 0.5, 0.5], ["Nd", "4h", 0, 0.1666, 0.5], ["N", "4i", 0.2518, 0, 0.7631], ["N", "8j", 0.2443, 0.1679, 0.2366]], "relaxed_in": "r²SCAN", "starting_structure": "a calculated one from the Alexandria database"}, "ground_state": {"method": "r²SCAN", "program": "our DFT code", "energy_above_hull_meV_per_atom": 0, "magnetic_order_without_the_4f_moments_of_Pr_and_Nd": "antiferromagnetic"}, "run_times": {"this_property": ["Our DFT code, r²SCAN single point with Bader charges (24 atoms, 256 k-points, spin-polarised): 2.2 min on 16 vCPUs (Intel Xeon)."]}}